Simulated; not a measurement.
{"formula": "PbBrF", "space_group": "P4/nmm", "property": "relaxed structure and ground state", "method": {"name": "vdW-DF2", "program": "VASP 6.6.1", "in_general": "The crystal is relaxed with density functional theory in VASP, a plane-wave PAW code, using vdW-DF2, a nonlocal van der Waals functional, with spin. DFT starts from a learned potential's guess (PET-MAD or PET-OMat) where that lies near the starting structure, and from the starting structure too where the guess goes far. A few collinear magnetic orders are tried wherever a moment survives, and the relaxation keeps the starting symmetry unless such an order lowers it. All this is at 0 K, for perfectly ordered crystals, without zero-point energy, spin–orbit coupling or a Hubbard U. VASP gives the energies, forces and stresses, and our own optimiser moves the atoms and the cell, with the stress corrected for the finite cutoff.", "caveats": ["Spin–orbit coupling, which is left out, may narrow this gap. In our tests on 186 insulators with lead, pooled over methods from PBE and r²SCAN to hybrids and G₀W₀, it took 0.3 eV off the gap in the median, and up to 1.4."]}, "values": {"volume_Å3_per_atom": 24.75, "density_g_per_cm3": 6.85, "formation_energy_eV_per_atom": -1.867, "band_gap_eV": 2.43, "least_direct_gap_eV": 2.43, "magnetic_order": "none"}, "structure": {"origin_choice": 2, "cell": {"a": 4.3, "c": 8.031}, "sites": [["Pb", "2c", 0.25, 0.25, 0.1875], ["Br", "2c", 0.25, 0.25, 0.6513], ["F", "2a", 0.75, 0.25, 0]], "relaxed_in": "vdW-DF2", "starting_structure": "a measured one from the Crystallography Open Database", "before_relaxation": {"space_group": "P4/nmm", "origin_choice": 2, "cell": {"a": 4.18, "c": 7.59}, "sites": [["Pb", "2c", 0.25, 0.25, 0.195], ["Br", "2c", 0.25, 0.25, 0.65], ["F", "2a", 0.75, 0.25, 0]]}}, "measured": ["Measured at an unlisted temperature: a = 4.180 Å and c = 7.590 Å (Bannister, Mineralogical Magazine and Journal of the Mineralogical Society, 1935; COD 9011785). Cells that old were often given in kX units, and so may be 0.2% too short. The relaxed volume is 12.0% larger. In the measured cell, the relaxed fractional coordinates put every atom within 0.06 Å of its measured place."], "notes_on_the_results": {"notes": ["Relaxed PbBrF: space group P4/nmm, 6 atoms in the primitive cell, 24.75 Å³ per atom, 6.85 g/cm³", "Neighbours: Pb has 4 F at 2.62 Å and 5 Br (4 at 3.30 and 1 at 3.72 Å) [1 more Br at 4.31 Å]. Br has 5 Pb (4 at 3.30 and 1 at 3.72 Å). F has 4 Pb at 2.62 Å.", "The strongest bonds, judged by their lengths, form a three-dimensional network, which would be layers without the Pb–Br bonds of 3.72 Å or more.", "Formation energy: −1.867 eV per atom, from fcc Pb (space group Fm-3m), solid Br₂ (space group Cmce) and F₂ molecules.", "Magnetism: no moments survive from a start with parallel spins.", "Band gap (vdW-DF2): 2.43 eV, direct, at Z. Spin–orbit coupling, which is left out, may narrow this gap. In our tests on 186 insulators with lead, pooled over methods from PBE and r²SCAN to hybrids and G₀W₀, it took 0.3 eV off the gap in the median, and up to 1.4."]}, "run_times": {"this_calculation": ["VASP, vdW-DF2 single point (6 atoms, 36 k-points, spin-polarised, light settings): 21 s on 16 vCPUs (AMD EPYC).", "The learned potential PET-OMat, finite-difference Hessian to precondition DFT's relaxation, 2 runs (6 atoms): 9 to 11 s each on 4 vCPUs (AMD EPYC).", "VASP, vdW-DF2 relaxation, 2 runs (6 atoms): 86 s (36 k-points, 5 steps) and 2.2 min (128 k-points, 3 steps) on 16 vCPUs.", "VASP, vdW-DF2 single point with band energies (6 atoms, 64 k-points, bands at 77 k-points): 53 s on 16 vCPUs (Intel Xeon).", "Together these used 80 vCPU-minutes."]}}